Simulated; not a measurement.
{"formula": "Sr2Ir4GaSn3", "space_group": "P-4m2", "property": "relaxed structure and formation energy", "method": {"name": "r²SCAN", "program": "our DFT code", "known_error": "On alloys and other crystals with few anions or none in our tests, it missed measured formation enthalpies by 0.05 eV per atom and volumes by 1.5% on average. Its competing phases and elements may have used any of our builds. Put on one zero, their energies agreed within 0.13 meV per atom in nine of ten, but about one magnetic run in fifty ended in another state."}, "notes": ["A learned potential took the relaxation's first steps, and DFT finished it. No distortion of lower symmetry was looked for, except any that an order of spins or orbitals brings, so the crystal may be unstable against one.", "The values with spin–orbit coupling rest on a further run, with no atom moved. All the others leave it out. In our tests on six compounds, our DFT code and VASP differed by 0.01 eV per atom on average in the coupling's effect on the formation energy.", "The hull is built from a list of measured and predicted phases of these elements, in the same method. Most of those were relaxed by a learned potential and then loosely by DFT, which in a few left the potential's cell as it was.", "In our tests the cohesive energies of 22 transition metals missed by 0.4 eV per atom on average, and a compound carries its elements' errors in proportion.", "The states at the Fermi level are averaged over about 0.1 eV.", "A label such as Ir1 counts that element's sites, in the structure's order.", "The formation energy is relative to fcc Sr (ferromagnetic in r²SCAN, unlike the real metal; the moments lower that metal by about 8 meV per Sr atom), fcc Ir, α-Ga and grey Sn.", "Our list of phases has no other structure of this formula, so none was compared.", "r²SCAN puts grey tin, the reference for Sn, about 0.1 eV per atom too far below white tin, the metal (against the real difference in Mehl et al., arXiv:2010.07168). So a metal's formation energy can be about 0.1 eV too high for each Sn atom, as our fit to measured intermetallics also finds, with a wide scatter. That changes its energy above the hull only where elemental Sn is a competing phase."], "values": {"formation_energy_eV_per_atom": -0.538, "energy_above_hull_meV_per_atom": 23, "cohesive_energy_eV_per_atom": 5.01, "band_gap_eV": 0.0, "states_at_fermi_level_per_eV_per_atom": 0.42, "unenhanced_sommerfeld_coefficient_mJ_per_K2_per_mol_of_atoms": 1.0, "density_g_per_cm3": 10.59, "volume_Å3_per_atom": 21.48, "magnetic_order": "none", "formation_energy_with_spin_orbit_eV_per_atom": -0.517, "band_gap_with_spin_orbit_eV": 0.0, "states_at_fermi_level_with_spin_orbit_per_eV_per_atom": 0.45, "dimensions_of_bonding": 3, "is_polar": false, "nearest_neighbours_Å": {"Ir–Ga": 2.61, "Ir–Sn": 2.61, "Sr–Sn": 3.4}, "neighbours": {"Sr": "6 Sn (4 at 3.40 and 2 at 3.51 Å), 8 Ir (4 at 3.42 and 4 at 3.52 Å) and 2 Ga at 3.51 Å [1 more Sn at 4.14 Å]", "Ir1 and Ir2": "4 Sn at 2.63 Å, 4 Ir at 3.14 Å and 4 Sr at 3.52 Å", "Ir3": "2 Ga at 2.61 Å, 3 Sn (2 at 2.61 and 1 at 2.65 Å) and 4 Sr at 3.42 Å", "Ga": "4 Ir at 2.61 Å, 4 Sn at 3.14 Å and 4 Sr at 3.51 Å [distorted cuboctahedron]", "Sn1": "4 Ir at 2.61 Å, 4 Ga at 3.14 Å and 4 Sr at 3.51 Å [distorted cuboctahedron]", "Sn2": "5 Ir (4 at 2.63 and 1 at 2.65 Å) and 4 Sr at 3.40 Å"}, "lowest_mixture_of_other_formulas": [{"formula": "SrIr2Sn2", "space_group": "P4/nmm", "share_of_atoms": 0.75, "formation_energy_eV_per_atom": -0.524, "structure_is_from": "OQMD"}, {"formula": "SrIr2Ga2", "space_group": "Fddd", "share_of_atoms": 0.25, "formation_energy_eV_per_atom": -0.674, "structure_is_by_analogy": true}], "energy_above_that_mixture_meV_per_atom": 23}, "structure": {"cell": {"a": 4.44, "c": 10.897}, "sites": [["Sr", "2g", 0, 0.5, 0.2501], ["Ir", "1a", 0, 0, 0], ["Ir", "1b", 0.5, 0.5, 0], ["Ir", "2g", 0, 0.5, 0.6262], ["Ga", "1c", 0.5, 0.5, 0.5], ["Sn", "1d", 0, 0, 0.5], ["Sn", "2g", 0, 0.5, 0.8698]], "relaxed_in": "r²SCAN", "before_relaxation": {"source": "a calculated one from the Alexandria database", "space_group": "P-4m2", "cell": {"a": 4.485, "c": 10.954}, "sites": [["Sr", "2g", 0, 0.5, 0.2493], ["Ir", "1a", 0, 0, 0], ["Ir", "1b", 0.5, 0.5, 0], ["Ir", "2g", 0, 0.5, 0.6263], ["Ga", "1c", 0.5, 0.5, 0.5], ["Sn", "1d", 0, 0, 0.5], ["Sn", "2g", 0, 0.5, 0.8694]]}}, "notes_on_the_results": {"notes": ["No lower state came from starting with parallel or opposed spins."]}, "run_times": {"relaxation_and_ground_state": ["The learned potential PET-MAD, first guess at the structure, which DFT may not use (10 atoms): 12 s on 4 vCPUs (Intel Xeon).", "Our DFT code, r²SCAN single point, 9 runs: from 12 s (10 atoms, 144 k-points, light settings) to 53 s (20 atoms, 72 k-points, spin-polarised, light settings) on 4 vCPUs (AMD EPYC), summing to 4.4 min.", "Our DFT code, r²SCAN single point, 2 runs (20 atoms, 72 k-points, spin-polarised, light settings): 25 to 34 s each on 16 vCPUs (AMD EPYC).", "Our DFT code, r²SCAN relaxation (10 atoms, 196 k-points, 6 steps): 15 s on 16 vCPUs (AMD EPYC).", "Our DFT code, r²SCAN single point with band energies (10 atoms, 200 k-points, bands at 121 k-points): 15 s on 16 vCPUs (AMD EPYC).", "Our DFT code, r²SCAN single point with density of states (10 atoms, 147 k-points, 1,176-point k-mesh for the density of states): 15 s on 16 vCPUs (AMD EPYC).", "Our DFT code, r²SCAN+SOC single point with density of states (10 atoms, 147 k-points, 1,176-point k-mesh for the density of states): 50 s on 16 vCPUs (AMD EPYC).", "Together these used 59 vCPU-minutes."]}}